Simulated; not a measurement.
{"formula": "Ti4CuAlC2", "space_group": "P-6m2", "property": "plasma frequency and Fermi velocity", "method": {"name": "r²SCAN", "program": "The DFT code and BoltzTraP2 26.3.1", "known_error": "In our tests on 28 metals, its plasma frequencies missed the measured ones by 13% in the median and were mostly too high, most of all in the magnets Fe and FeSn, at 1.7 and 2.6 times the measured."}, "notes": ["BoltzTraP2 interpolated the bands from 156 irreducible k-points. The sums over the Fermi surface are at 300 K, without spin–orbit coupling. The plasma frequency is Drude's, unscreened. All electrons are taken to have one mean free path λ, which isn't calculated. Correlations that make electrons heavier are left out.", "These are the figures of the magnetic order that is given, and can change much with that order."], "caution": "The crystal's structure or ground state is in some doubt; see the notes after the results.", "values": {"plasma_frequency_eV": 3.35, "rms_fermi_velocity_1e5_m_per_s": 3.32, "resistivity_times_mean_free_path_1e-16_ohm_m2": 16.1, "lowest_plasma_frequency_eV": 2.12, "highest_plasma_frequency_eV": 3.82, "resistivity_times_mean_free_path_along_best_axis_1e-16_ohm_m2": 12.9, "resistivity_times_mean_free_path_along_worst_axis_1e-16_ohm_m2": 32.0, "spin_polarisation_of_current_percent": 16}, "structure": {"cell": {"a": 3.032, "c": 13.452}, "sites": [["Ti", "2g", 0, 0, 0.3302], ["Ti", "2h", "1/3", "2/3", 0.1565], ["Cu", "1a", 0, 0, 0], ["Al", "1d", "1/3", "2/3", 0.5], ["C", "2i", "2/3", "1/3", 0.2442]], "relaxed_in": "r²SCAN", "starting_structure": "a calculated one from the Open Quantum Materials Database"}, "ground_state": {"method": "r²SCAN", "program": "dft", "energy_above_hull_meV_per_atom": 95, "magnetic_order": "ferromagnetic", "kind_of_order_is_decided_in_this_method": false}, "notes_on_the_results": {"notes": ["The plasma frequency is 3.82 eV in the ab plane and 2.12 along c, with a root mean square of 3.35.", "The resistivity times λ is 12.9 × 10⁻¹⁶ Ω m² in the ab plane and 32.0 along c, with a harmonic mean of 16.1.", "The mean plasma frequency is 2.56 eV for the majority spin and 2.17 eV for the minority spin, which add in squares. In these sums the two spins have 0.23 and 0.30 states per eV and atom, with root-mean-square velocities of 3.86 and 2.85 × 10⁵ m/s. With one relaxation time, the current's spin polarisation is 16%, in favour of the majority spin.", "The remaining notes are on the crystal's structure and ground state.", "The magnetic order is undecided, since a rougher run with opposed spins, which are slight within the atomic spheres, ended near or below parallel spins and wasn't followed up. DFT often gives a metal weak moments that the real one lacks, so this one's may not be real."]}, "run_times": {"this_property": ["r²SCAN single point with band energies, 3 runs (8 atoms, 1,024 k-points, spin-polarised): from 15 s (bands at 320 k-points) to 25 s (bands at 156 k-points) on 16 vCPUs, summing to 62 s.", "BoltzTraP2, band interpolation and Boltzmann transport, 2 runs (8 atoms, 9 bands): 5 s (81 irreducible k-points) and 5 s (156 irreducible k-points) on 4 vCPUs (AMD EPYC).", "Together these used 17 vCPU-minutes."]}}